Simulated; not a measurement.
{"material": "amorphous In₄₆Sn₂₄Zn₂₀Ga₁₀ oxide", "nominal_atomic_percent": {"Ga": 3.97, "In": 18.25, "O": 60.32, "Sn": 9.52, "Zn": 7.94}, "how_its_cells_were_made": "The learned potential PET-MAD-S 1.6 cooled 6 melts of about 99 atoms (starting temperature 3500 to 4000 K) at 78 to 87 K/ps, with its pressure corrected to DFT's, to 45% of their starting temperature, and then to 300 K in a few ps. VASP, in r²SCAN+rVV10 without spin, then relaxed each glass's atoms and volume at 0 K. Springs kept the hot anions from pairing. So fast a quench leaves more disorder than a real glass has, and the composition may really crystallise or unmix.", "cell": "Number 4 of 6. One cell's values scatter about the glass's.", "atoms_in_the_cell": {"Ga": 4, "In": 18, "O": 61, "Sn": 10, "Zn": 8}, "structure": {"method": "A learned potential's quench, last relaxed in r²SCAN+rVV10 by our DFT code.", "cubic_cell_side_angstrom": 10.987, "positions_angstrom": {"Ga": [[6.24, 7.92, 0.99], [6.23, 1.2, 8.34], [4.42, 8.98, 5.87], [4.12, 4.55, 9.6]], "In": [[10.85, 0.83, 1.23], [2.53, 0.74, 4.62], [8.17, 6.27, 3.16], [4.4, 6.61, 3.79], [7.42, 10.02, 6.05], [9.73, 1.64, 9.03], [5.86, 4.65, 1.53], [6.71, 5.7, 5.89], [10.64, 3.05, 3.54], [4.65, 9.85, 9.83], [2.24, 9.15, 2.35], [9.88, 5.98, 5.89], [7.33, 7.82, 8.9], [10.46, 0.13, 5.08], [10.5, 5.38, 8.86], [2.03, 7.09, 10.75], [1.43, 10.09, 10.21], [7.45, 4.54, 9.09]], "O": [[3.69, 10.72, 2.73], [0.38, 4.71, 6.86], [8.56, 6.21, 9.7], [6.28, 6.19, 8.0], [4.67, 2.17, 8.25], [10.79, 3.01, 1.26], [1.81, 1.12, 0.06], [6.4, 0.87, 2.89], [5.01, 7.07, 5.8], [9.7, 1.67, 6.92], [3.99, 2.25, 4.65], [1.32, 4.44, 3.24], [3.11, 8.21, 4.23], [0.62, 6.96, 4.83], [0.63, 9.92, 1.2], [6.56, 10.73, 9.34], [3.87, 4.78, 7.72], [9.44, 3.72, 9.7], [8.89, 8.79, 10.13], [5.76, 4.42, 10.36], [6.14, 3.69, 6.17], [9.82, 7.0, 2.01], [8.6, 2.76, 4.53], [2.48, 2.33, 6.95], [3.08, 8.99, 0.17], [7.06, 9.56, 1.4], [3.01, 10.17, 6.02], [4.52, 2.83, 1.85], [0.04, 9.54, 6.52], [2.99, 10.84, 8.96], [4.87, 8.79, 7.76], [7.38, 3.24, 1.42], [1.13, 10.07, 4.09], [10.2, 7.04, 7.65], [8.62, 10.47, 4.54], [5.78, 9.63, 4.82], [9.05, 1.05, 0.02], [6.29, 5.46, 3.71], [0.77, 5.45, 10.5], [0.73, 2.49, 8.96], [2.12, 1.95, 2.74], [8.29, 9.04, 7.55], [3.41, 4.78, 5.05], [7.21, 6.4, 1.26], [10.02, 1.09, 3.05], [0.71, 1.85, 5.06], [4.91, 0.57, 0.29], [8.2, 7.0, 5.12], [0.78, 8.24, 9.5], [3.66, 6.37, 9.68], [6.77, 0.94, 6.56], [7.55, 2.49, 8.5], [2.99, 3.29, 10.28], [1.76, 7.16, 1.87], [10.71, 10.74, 9.07], [2.45, 7.29, 6.91], [5.78, 8.11, 10.25], [3.95, 5.29, 2.25], [8.45, 4.65, 6.94], [9.86, 5.07, 3.83], [5.07, 8.16, 2.4]], "Sn": [[3.22, 3.66, 3.29], [2.67, 1.8, 8.9], [1.59, 8.67, 5.59], [4.27, 6.84, 7.79], [3.36, 1.26, 1.31], [0.41, 6.19, 2.94], [5.66, 10.06, 2.85], [4.22, 3.23, 6.41], [7.97, 2.68, 6.39], [10.22, 8.93, 8.34]], "Zn": [[1.01, 3.54, 10.78], [0.52, 2.75, 6.83], [8.12, 1.15, 3.53], [1.94, 5.56, 6.11], [9.2, 7.22, 0.26], [6.24, 1.74, 1.15], [9.01, 3.15, 0.54], [7.96, 10.41, 10.8]]}}, "density": {"method": "The volume that VASP's r²SCAN+rVV10 gave after the learned potential's quench.", "known_error": "It was 4% from the measured density (root mean square) in 45 oxide glasses and dense films.", "g_per_cm3": 6.3}, "thermal_conductivity": {"method": "Calculated by the harmonic theory of Allen and Feldman, in r²SCAN+rVV10 without spin, by our plane-wave PAW DFT code. That relaxed the cell's atoms again at its volume, to 0.003 eV/Å, and found its force constants by perturbation theory, at 500 eV and Γ. They were interpolated to 4×4×4 wavevectors, with the long-ranged forces of the Born charges. A mode's diffusivity sums its couplings to the others by the heat flux, and we gave that sum's delta function a Gaussian's standard deviation of 1 meV, which is four spacings of the lower half of the modes. The modes have Bose–Einstein statistics, and the structure is frozen at every temperature. Anharmonicity, the long free paths of sound waves, any electrons' heat and a film's interfaces are left out.", "known_error": "It usually reads low, and it failed its check on films. For about 55 bulk oxide glasses at room temperature, it gave a median 0.8 of the measured value, and 0.65 to 1.1 for eight in ten. About a quarter of those were measured as diffusivities, which we multiplied by our own heat capacities. For 19 oxide and nitride films the median was 0.8 too, but that range was 0.5 to 1.6, and it predicted the changes between one laboratory's films no better than assuming none. In–Zn and In–Ga–Zn oxides read 0.45 to 0.75, and no oxide of Hf or Zr could be checked. Other temperatures are nearly unchecked, and the cold values can be much lower still, as Si₃N₄'s was at 100 K.", "at_300_k_w_per_m_k": 0.739, "along_x_y_and_z_at_300_k_w_per_m_k": [0.788, 0.739, 0.69], "by_temperature_w_per_m_k": {"100 K": 0.413, "150 K": 0.542, "200 K": 0.633, "250 K": 0.696, "300 K": 0.739, "400 K": 0.792, "500 K": 0.82, "600 K": 0.837}}, "dielectric_response": {"method": "Perturbation theory in r²SCAN+rVV10 by our DFT code, on a shifted 2×2×2 mesh, with the ions' part from the harmonic modes at Γ. One soft mode can dominate that part in a cell.", "known_error": "These weren't themselves checked against measurements. In 356 oxide cells both constants were a median 2% above those of a method in VASP, whose static constant erred by about 25% against measured oxides. That one was 1.6 to 1.8 times too high for five of nine films with much La or Zr, and only 0.4 to 0.6 of the four highest measured constants, those of Nb₂O₅, SrTa₂O₆, LaLuO₃ and a bismuth borate.", "electronic_dielectric_constant": 4.19, "static_dielectric_constant": 12.9, "mean_born_charges_e": {"Ga": 2.84, "In": 3.24, "O": -2.07, "Sn": 3.95, "Zn": 2.13}}, "run_times": ["r²SCAN+rVV10 relaxation, perturbation theory with a field and Allen–Feldman sums in our DFT code (101 atoms): 687 s on 16 vCPUs (AMD EPYC)."]}